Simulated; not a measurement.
{"formula": "Ba2CaAl2P4", "space_group": "C2/m", "property": "self-trapping of a carrier as a small polaron", "of": {"carrier": "electron"}, "method": {"name": "r²SCAN+rVV10 supercell at one k-point, searched from several distortions in PBEsol, with the carrier's self-interaction avoided by taking its energy from an orbital of the distorted, neutral cell and its forces from a run with a twentieth of it", "program": "VASP 6.6.1, with our DFT code for the permittivities", "known_error": "In 34 cases in oxides and halides, of which only three were free holes, it agreed with measurement on whether a carrier traps itself."}, "notes": ["A starting distortion around a single atom was calculated for Ba and Ca, and for no other element.", "Only a few of the crystal's bonds and sites were distorted, so a trap elsewhere isn't ruled out."], "caution": "The crystal's structure or ground state is in some doubt; see the notes after the results.", "values": {"trapping_energy_eV": 0.0}, "structure": {"cell": {"a": 15.568, "b": 4.015, "c": 7.581, "beta": 109.69}, "sites": [["Ba", "4i", 0.1233, 0, 0.5421], ["Ca", "2a", 0, 0, 0], ["Al", "4i", 0.329, 0, 0.0229], ["P", "4i", 0.2109, 0, 0.1747], ["P", "4i", 0.4723, 0, 0.2469]], "relaxed_in": "r²SCAN+rVV10", "starting_structure": "a calculated one from the Alexandria database"}, "ground_state": {"method": "r²SCAN+rVV10", "program": "our DFT code", "energy_above_hull_meV_per_atom": 6, "magnetic_order": "none"}, "notes_on_the_results": {"notes": ["The supercell has 54 atoms, and its images lie 10.7 Å apart. In that cell, at one mean-value k-point, away from Γ, VASP relaxed three starting distortions with PBEsol, in which none bound the electron, and then the likeliest of them with r²SCAN+rVV10. In r²SCAN+rVV10, at that k-point, the undistorted cell's lowest empty orbital is 80% on Ba, 11% on P and 5% on Ca, counting only what lies within spheres about the atoms, which would miss much of it if it is s-like.", "No self-trapped electron was found. From the likeliest starting structure it spread too far to count as localised in both functionals, even when the forces that it exerts on the atoms were artificially increased. So the trapping energy is given as 0. A large polaron, wider than the cell, isn't ruled out.", "The remaining notes are on the crystal's structure and ground state.", "At its size, the gap in r²SCAN+rVV10 is typically 20 to 40% too narrow, by our tests, and can be under half the real one."]}, "run_times": {"this_property": ["Our DFT code, r²SCAN single point, 2 runs (9 atoms): 9 s (48 k-points) and 17 s (200 k-points) on 4 vCPUs (AMD EPYC).", "Our DFT code, r²SCAN single point with band energies (9 atoms, 108 k-points, bands at 179 k-points): 9 s on 16 vCPUs (AMD EPYC).", "Our DFT code, r²SCAN single point with band energies, 2 runs (9 atoms, 108 k-points): 12 s (bands at 37 k-points) and 20 s (bands at 32 k-points) on 4 vCPUs (AMD EPYC).", "Our DFT code, r²SCAN DFPT Γ-point phonons, permittivity and Born charges with their ground state (9 atoms, 200 k-points, 945-point k-mesh for the density and further k-points of its own for the field's response): 1.7 min on 16 vCPUs (AMD EPYC)."]}}